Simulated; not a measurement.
{"fragment": "CH2C(CH2)N", "formula": "C3H4N", "face": "NiAl(100)", "about": "Part of a network of reactions for the thermal atomic layer deposition of NiAl on itself. The slab was cut from the crystal at rev-vdW-DF2's lattice (a = 2.881 Å), and is 8.6 Å thick, with its lowest 57% of atoms held and Al outermost. In rev-vdW-DF2 its surface energy is 26% above that of the lowest face that was tried, (110), at chemical potentials midway between those of the film's equilibria with its two neighbouring solids. In rev-vdW-DF2's tests of this slab with Cl, CO and an adatom, a finer k-mesh than the energies' moved an energy of adsorption by up to 0.02 eV (1.4%), a wider cell (where the site was the same) by 0.007 eV (0.4%), and more held layers by 0.03 eV (1.9%), where the percentages are of those energies' mean size.", "method": "Plane-wave PAW DFT. rev-vdW-DF2 made the structures and vibrations, from starts that learned potentials proposed, and r²SCAN+rVV10, optB88-vdW and RPBE are single points on those structures. optB88-vdW is close kin to rev-vdW-DF2, so their agreement shows little, and RPBE has no dispersion, so it binds large fragments too weakly. A star marks what is adsorbed. Each fragment is alone in its cell on a clean face, where a film that grows is crowded and rough. Energies are electronic, with no zero-point energy unless they say so. The slab is Al48Ni36, with its lowest 48 atoms held, in a cell of 1.00 nm² by 25 Å, with a dipole correction. Its k-mesh is 2×2 shifted for structures and 3×3 shifted for energies, which are extrapolated from a Gaussian smearing of 0.2 eV. Each energy had a search for lower electronic states. rev-vdW-DF2's also tested for a magnet, and the other methods have spin only where it found one. Free molecules and solids were relaxed in rev-vdW-DF2 too, in cells and meshes of their own, and each method has one cutoff for them and the slab. Atoms count as bonded within 1.22 times the sum of their covalent radii plus 0.1 Å, and hollows of different stacking aren't told apart. Wavenumbers are with the slab held still, so by the reduced mass the stretch of a bond to one of its atoms is too low, by up to about half where that atom is much the lighter.", "search": "The learned potential PET-MAD relaxed 112 starts, which were made by docking it at random sites. It then tried 64 changes to the lowest. Another learned potential relaxed 144 more starts. DFT relaxed 2 of the proposed structures.", "known_errors": ["Against 9 binding energies of H, O and small molecules on Ru, Rh and Ir, derived from measurements, the mean absolute error was 0.33 eV (29% of the mean size) in rev-vdW-DF2, 0.49 (43%) in r²SCAN+rVV10, 0.33 (29%) in optB88-vdW and 0.29 (25%) in RPBE. In rev-vdW-DF2, all of them were too strong. RPBE's error is mostly that of NH₃ and two alkanes, which it binds too weakly or not at all. In rev-vdW-DF2, 7 differences between them of over 0.2 eV (0.61 on average) were 25% off, and 100% had the right sign. So rev-vdW-DF2 missed our pass mark (0.2 eV and 25%, with differences under 50% off and 85% right in sign). Trends between faces are barely tested. No measured case had a halogen, a precursor or a large ligand, or was on Mo or a compound.", "A random 75 early fragments were searched again, about three times as hard and from another seed. In rev-vdW-DF2 that found a state over 0.1 eV lower (3% of a mean formation energy) in 6 of them, by at most 0.8 eV. The larger ones among them had had about 50 to 65 starts on PET-MAD, where later ones have 112."], "first_starts_that_became_something_else_on_PET-MAD": {"cyclo[C(CH2)CH2N]*": 7, "cyclo[C(N)CH2CH2]*": 1}, "formation_energy_eV": {"reaction": "3 CH4(g) + NH3(g) → CH2C(CH2)N* + 5.5 H2(g)", "rev-vdW-DF2": 0.67, "r²SCAN+rVV10": 0.94, "optB88-vdW": 0.49, "RPBE": 2.0, "range": "1.51 eV, 147% of their mean size (0.45 eV without RPBE)", "signs": "agree"}, "in_rev-vdW-DF2": {"bonded": "C to 1 Al (×2); N to 2 Al", "bonds_to_the_slab_Å": {"C1–Al(s)": [2.08], "C5–Al(s)": [2.09], "N8–Al(s)": [1.93, 1.93]}, "own_bonds_Å": {"C1–H2": 1.1, "C1–H3": 1.1, "C1–C4": 1.46, "C4–C5": 1.46, "C5–H6": 1.1, "C5–H7": 1.1, "C4–N8": 1.34}, "bader_charge_e": -2.33, "bader_charges_e": {"C1": -0.56, "H2": 0.01, "H3": 0.01, "C4": 0.48, "C5": -0.56, "H6": 0.01, "H7": 0.01, "N8": -1.74}, "work_function_eV": {"clean": 4.22, "with_it": 4.11}, "largest_move_of_a_slab_atom_Å": 0.16, "poses_and_their_eV_above_it_on_the_structures_mesh": [["C to 1 Al (×2); N to 2 Al", 0.0], ["C to 1 Al (×3); N to 2 Al", 1.51]], "structure_Å": "C1 0.00 0.00 2.08; H2 -0.05 1.08 2.29; H3 0.69 -0.52 2.75; C4 -1.31 -0.63 1.93; C5 -1.38 -2.08 2.08; H6 -0.64 -2.51 2.75; H7 -2.39 -2.45 2.29; N8 -2.31 0.04 1.33; Al(s) 0.62 -0.12 0.09; Al(s) -1.04 -2.60 0.09; Al(s) -1.92 1.42 0.04; Al(s) -3.43 -0.85 0.04"}, "run_times": ["a search for a fragment's poses with the learned potential PET-MAD (92 atoms): 687 s on 16 vCPUs (Intel Xeon).", "relaxations with a learned potential, and not DFT (92 atoms): 24 s on one shared H100.", "rev-vdW-DF2 relaxation of a slab, 3 runs (84 to 92 atoms): 49 to 87 s each on 16 vCPUs (AMD EPYC, Intel Xeon).", "rev-vdW-DF2 single point on a slab, with a search for lower electronic states, 3 runs (84 to 92 atoms): 25 to 516 s each on 16 vCPUs (AMD EPYC, Intel Xeon).", "r²SCAN+rVV10 single point on a slab, with a search for lower electronic states, 2 runs (84 to 92 atoms): 214 to 241 s each on 16 vCPUs (Intel Xeon).", "optB88-vdW single point on a slab, with a search for lower electronic states, 2 runs (84 to 92 atoms): 37 to 141 s each on 16 vCPUs (AMD EPYC, Intel Xeon).", "RPBE single point on a slab, with a search for lower electronic states, 2 runs (84 to 92 atoms): 58 to 68 s each on 16 vCPUs (Intel Xeon).", "rev-vdW-DF2 force constants of an adsorbate by finite differences in the DFT code, 2 runs (92 atoms): 563 to 701 s each on 16 vCPUs (Intel Xeon)."]}